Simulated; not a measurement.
{"formula": "Cs2BaPb2S4", "space_group": "C2/m", "property": "refractive index and optical absorption", "method": {"name": "r²SCAN+rVV10 by independent particles, moved to HSE06's gap, without excitons, local fields, phonons or spin–orbit coupling", "program": "dft", "known_error": "In our tests on 54 crystals with direct gaps over 1.2 eV, it missed the refractive index measured below the gap by 3% on average, while Abbe numbers were about a quarter too high, and absorption near the edge was often only half the measured."}, "notes": ["If p, d or f levels of Pb form a band edge, spin–orbit coupling mixes them, which can brighten a weak or forbidden transition, though not one that parity forbids, and can shrink the spread between polarisations.", "The onsets share the error of HSE06's gap. In our tests on 150 semiconductors to which it gave 1 to 4 eV, HSE06 missed the measured gap by 0.3 eV on average, and was up to about 1 eV too narrow in ionic ones.", "The remaining notes are on the crystal's structure and ground state.", "With spin–orbit coupling a gap in r²SCAN+rVV10 is usually too narrow, so it needn't be nearer the real one than the gap without."], "caution": "Some of these results are doubtful; see the notes after them.", "structure": {"cell": {"a": 18.844, "b": 4.243, "c": 8.77, "beta": 118.4}, "sites": [["Cs", "4i", 0.1176, 0, 0.544], ["Ba", "2a", 0, 0, 0], ["Pb", "4i", 0.3134, 0, 0.9628], ["S", "4i", 0.1866, 0, 0.2354], ["S", "4i", 0.4608, 0, 0.2156]], "relaxed_in": "r²SCAN+rVV10", "starting_structure": "a calculated one from the Alexandria database"}, "values": {"refractive_index_at_long_wavelengths": 2.36, "electronic_permittivity": 5.56, "refractive_index_at_589_nm": 2.62, "refractive_index_at_589_nm_by_polarisation": {"at 43° from c": 2.48, "at 15° from a": 2.64, "along b": 2.74}, "birefringence_at_long_wavelengths": 0.16, "birefringence_at_589_nm": 0.252, "abbe_number": null, "onset_of_direct_absorption_at_1_per_μm_eV": 2.16, "onset_above_band_gap_eV": 0.22, "onset_of_direct_absorption_at_10_per_μm_eV": 3.07, "direct_absorption_at_589_nm_per_μm": 0.82, "efficiency_of_an_ideal_solar_cell_0.5_μm_thick_by_direct_absorption_percent": 17.8}, "ground_state": {"method": "r²SCAN+rVV10", "program": "dft", "energy_above_hull_meV_per_atom": 8, "magnetic_order": "none"}, "notes_on_the_results": {"notes": ["Every transition is moved up by 0.36 eV, which makes the least direct gap 1.98 eV, as in HSE06. The band gap in HSE06 is 1.94 eV, and without phonons nothing is absorbed between the two.", "The transition across r²SCAN+rVV10's least direct gap, at Γ, is weak: its Kane energy 2|p|²/m is 0.41 eV, as a mean over polarisations. The first transition at that point whose mean Kane energy is 1 eV or more lies 0.80 eV higher.", "Some polarisation reaches 1 per μm at 2.01 eV, and at 2.78 eV all of them do, a spread of 0.77 eV. The first polarisation lies at 30° from a and the last at 56° from c, 88° apart.", "Up to 9 eV, the mean ε₂, smoothed by 0.1 eV, has peaks of 7.3 at 5.2 eV and 5.3 at 6.8 eV.", "Light of 589 nm lies above the direct gap, so the index there is the real part of a complex one, which we haven't tested and which can change fast with the wavelength. The mean index rises by 0.1691 from 656 to 486 nm, for an Abbe number of 9.6, which doesn't count, since the crystal absorbs at or near those wavelengths.", "Sunlight (AM1.5G) offers 16.0 mA/cm² above the band gap of 1.94 eV, of which a film 500 nm thick on a mirror, with no reflection at its front, absorbs 11.9. With only the radiative loss of a perfect absorber with that gap, a film's efficiency would be 17.8%.", "Spin–orbit coupling, which is left out, narrows the least direct gap by 0.13 eV, and may move the onsets by as much.", "The remaining notes are on the crystal's structure and ground state.", "Spin–orbit coupling narrows the gap in r²SCAN+rVV10 little, if at all. In our tests on such compounds of Pb, Bi or Po, that gap was typically 20 to 30% narrower than HSE06's, which may itself be too wide."]}, "run_times": {"this_property": ["HSE06 single point with band energies (9 atoms, 36 k-points, bands at 3 k-points): 20 s on 16 vCPUs (Intel Xeon).", "r²SCAN+rVV10 single point with independent-particle optics (9 atoms, 64 k-points, 32-point k-mesh for the optics, 99 bands, k·p interpolation between the k-points): 81 s on 4 vCPUs (Intel Xeon).", "r²SCAN+rVV10 single point with independent-particle optics (9 atoms, 64 k-points, 1 k-point for the optics, 24 empty bands): 38 s on 4 vCPUs (Intel Xeon).", "Together these used 13 vCPU-minutes."]}}